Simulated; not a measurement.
{"formula": "HgNiO2", "space_group": "R-3m", "property": "band gap", "method": {"name": "HSE06, without phonons or spin–orbit coupling, but for the values that name the coupling", "program": "dft", "known_error": "In our tests on 44 magnetic insulators of 3d metals, HSE06 missed the measured gap, mostly an edge of absorption, by 0.7 eV on average, and was usually too wide."}, "notes": ["Whether the gap is direct is judged in the zone of the magnetic cell, which is 4 times as large as the crystal's primitive cell and folds its bands.", "That is with the moments along c, and is only an estimate, since a magnet's band edges may be other states in the two methods.", "The remaining notes are on the crystal's structure and ground state.", "r²SCAN+U can choose the wrong magnetic order, or give one to a crystal that really has none."], "caution": "The crystal's structure or ground state is in some doubt; see the notes after the results.", "structure": {"cell": {"a": 3.157, "c": 17.986}, "sites": [["Hg", "3a", 0, 0, 0], ["Ni", "3b", 0, 0, 0.5], ["O", "6c", 0, 0, 0.1107]], "relaxed_in": "r²SCAN+U (U = 2.4 eV on Ni)", "starting_structure": "a calculated one from the Materials Project"}, "values": {"band_gap_eV": 2.15, "gap_type": "indirect", "least_direct_gap_eV": 2.35, "band_gap_with_spin_orbit_eV": 2.19, "sizes_of_the_largest_moments_within_atomic_spheres_μB": {"Ni": 1.71}}, "ground_state": {"method": "r²SCAN+U", "program": "dft", "energy_above_hull_meV_per_atom": 12, "band_gap_eV": 1.39, "band_gap_with_spin_orbit_eV": 1.43, "magnetic_order": "antiferromagnetic"}, "notes_on_the_results": {"notes": ["The gap with spin–orbit coupling is HSE06's, plus the 0.04 eV that the coupling adds to the gap in r²SCAN+U on this structure.", "The remaining notes are on the crystal's structure and ground state.", "In its magnetic order, a distortion strains the crystal by up to 0.8% and shifts atoms by up to 0.02 Å, which is averaged out in the structure that is given."]}, "run_times": {"this_property": ["HSE06 single point with band energies (16 atoms, 48 k-points, bands at 6 k-points, spin-polarised): 2.8 min on 16 vCPUs (Intel Xeon)."]}}